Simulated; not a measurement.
{"formula": "MgGaAlS4", "space_group": "I-4", "property": "Seebeck coefficient against doping and temperature", "of": {"carriers": "electrons"}, "method": {"name": "Boltzmann equation at a constant relaxation time, on HSE06's bands with spin–orbit coupling, as our own script fitted them to its levels and r²SCAN's", "program": "The DFT code and BoltzTraP2 26.3.1", "known_error": "In our only tests with gaps over 1 eV in r²SCAN, on three oxides and TiCoSb, whose gaps reach 2.2 eV, it fell short of all 14 measured coefficients, typically by a third."}, "notes": ["BoltzTraP2 interpolated the bands from 392 k-points that symmetry leaves distinct, and misses further points near the edges by about 1 meV.", "Each mass is that of one parabolic band with as many electrons and the same conductivity or Seebeck coefficient.", "The values without an axis are for grains of all orientations side by side.", "While one sign of carrier conducts, the coefficient depends on how the relaxation time changes with energy, and not on its length. The second set of values has scattering in proportion to the density of states, which in doped crystals missed measurements by more, nearly always falling short, and sometimes had the wrong sign.", "Doping only moves the Fermi level in the static crystal's bands, which is crude at 10²¹ per cm³. Phonon drag and polarons are left out, and whether the crystal can be so doped or so heated isn't calculated.", "The remaining notes are on the crystal's structure and ground state.", "The gap in r²SCAN is typically 20 to 30% too narrow, by our tests."], "values": {"net_doping_per_cm3": [1e+18, 1e+19, 1e+20, 1e+21], "seebeck_coefficient_microvolt_per_K": {"300 K": [-344, -161, -49, -50], "600 K": [-443, -252, -115, -91], "900 K": [-531, -338, -189, -124]}, "seebeck_coefficient_with_scattering_by_density_of_states_microvolt_per_K": {"300 K": [-293, -117, -15, 3], "600 K": [-380, -189, -35, 28], "900 K": [-436, -242, -70, 28]}, "seebeck_coefficient_by_axis_microvolt_per_K": {"a": {"300 K": [-344, -161, -49, -52], "600 K": [-442, -251, -114, -97], "900 K": [-531, -338, -190, -132]}, "c": {"300 K": [-345, -162, -52, -45], "600 K": [-445, -254, -118, -76], "900 K": [-532, -339, -186, -103]}}, "conductivity_over_relaxation_time_1e18_per_ohm_m_s": {"300 K": [0.087, 0.85, 7.1, 45], "600 K": [0.08, 0.78, 6.7, 42], "900 K": [0.069, 0.68, 5.9, 38]}, "conductivity_over_relaxation_time_by_axis_1e18_per_ohm_m_s": {"a": {"300 K": [0.096, 0.93, 7.7, 48], "600 K": [0.087, 0.86, 7.3, 46], "900 K": [0.075, 0.74, 6.4, 42]}, "c": {"300 K": [0.069, 0.67, 5.8, 39], "600 K": [0.064, 0.63, 5.5, 34], "900 K": [0.056, 0.55, 4.8, 30]}}, "fermi_level_above_the_conduction_band_bottom_eV": {"300 K": [-0.04, 0.04, 0.22, 0.49], "600 K": [-0.13, 0.0, 0.19, 0.47], "900 K": [-0.26, -0.08, 0.15, 0.43]}, "conductivity_mass_in_electron_masses": {"300 K": [0.32, 0.33, 0.4, 0.63], "600 K": [0.35, 0.36, 0.42, 0.67], "900 K": [0.41, 0.42, 0.48, 0.74]}, "seebeck_mass_in_electron_masses": {"300 K": [0.31, 0.31, 0.36, 1.7], "600 K": [0.34, 0.34, 0.46, 1.6], "900 K": [0.45, 0.46, 0.62, 1.6]}, "highest_power_factor_over_relaxation_time_1e10_W_per_m_K2_s": {"300 K": 11, "600 K": 35, "900 K": 59}, "doping_at_that_power_factor_per_cm3": {"300 K": 1e+21, "600 K": 1e+21, "900 K": 1e+21}, "seebeck_coefficient_at_that_power_factor_microvolt_per_K": {"300 K": -50, "600 K": -91, "900 K": -124}, "with_a_coefficient_of_at_least_100_microvolt_per_K": {"highest_power_factor_over_relaxation_time_1e10_W_per_m_K2_s": {"300 K": 2.2, "600 K": 30}, "doping_at_that_power_factor_per_cm3": {"300 K": 1e+19, "600 K": 7e+20}, "seebeck_coefficient_at_that_power_factor_microvolt_per_K": {"300 K": -138, "600 K": -100}}, "gap_of_these_bands_eV": 4.22}, "structure": {"cell": {"a": 5.52, "c": 10.179}, "sites": [["Mg", "2a", 0, 0, 0], ["Ga", "2b", 0, 0, 0.5], ["Al", "2c", 0, 0.5, 0.25], ["S", "8g", 0.2314, 0.242, 0.3676]], "relaxed_in": "r²SCAN", "starting_structure": "a calculated one, made by putting other elements into a structure from the Materials Project or the Crystallography Open Database and relaxing it with the learned potential PET-OMat"}, "ground_state": {"method": "r²SCAN", "program": "dft", "energy_above_hull_meV_per_atom": 8, "magnetic_order": "none"}, "notes_on_the_results": {"notes": ["The bands are r²SCAN's, corrected by a fit to HSE06's own levels at 56 k-points. Near the edges the fit misses a point that is left out of it by about 3 meV, on average.", "The bands have a gap of 4.22 eV, against a gap of 3.65 eV in r²SCAN with spin–orbit coupling.", "Within 0.3 eV of their bottom, the conduction bands have minima at Γ (one valley) and at Γ (one valley, 0.28 eV higher).", "The highest power factor is sought among the dopings of 10¹⁷ to 10²¹ per cm³ that give the coefficient the carriers' own sign, and leave the Fermi level within 0.5 eV of the gap. At 300, 600 and 900 K it is still rising at one of those limits. At 300 and 600 K its coefficient is under 100 μV/K in size, so the carriers' own conduction of heat would leave a poor thermoelectric."]}, "run_times": {"this_property": ["r²SCAN+SOC single point with band energies, 4 runs (7 atoms, 4×4×4 k-mesh): from 14 s (bands at 39 k-points) to 28 s (bands at 126 k-points) on 16 vCPUs, summing to 84 s.", "r²SCAN+SOC single point with band energies, 2 runs (7 atoms, 4×4×4 k-mesh): 15 s (bands at 8 k-points) and 23 s (bands at 15 k-points) on 4 vCPUs (Intel Xeon).", "Gaussian-process model of a hybrid's correction to the bands, 3 runs: 2 to 3 s each on 4 vCPUs (AMD EPYC), summing to 7 s.", "HSE06+SOC single point with band energies, 2 runs (7 atoms, 32 k-points, light settings): 1.7 min (bands at 20 k-points) and 3.4 min (bands at 28 k-points) on 16 vCPUs (Intel Xeon).", "BoltzTraP2, band interpolation and Boltzmann transport (7 atoms, 18 bands, 392 irreducible k-points): 7 s on 4 vCPUs (AMD EPYC).", "BoltzTraP2, band interpolation and search for valleys (7 atoms, 18 bands, 392 irreducible k-points): 4 s on 4 vCPUs (AMD EPYC).", "Together these used 1.8 vCPU-hours."]}}